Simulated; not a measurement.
{"conductor": "Cu (fcc)", "space_group": "Fm-3m (225)", "shape": "a free-standing (100) film", "atoms_in_the_bare_cut's_repeat": "Cu22", "nominal_thickness_nm_at_r²SCAN's_lattice": 3.93, "series": ["The (100) films of Cu (fcc)"], "about": "The ballistic conductance counts the channels that are open along the current, with the atoms at rest. It's the most that this perfect periodic structure could pass, with ideal contacts, and isn't a resistivity: a real line conducts far less once it's longer than a mean free path, and roughness can scatter its surface's states most.", "method": "Plane-wave PAW DFT in VASP, in r²SCAN, PBEsol and RPBE, at 450 eV, with the datasets Cu, about 15 Å of vacuum and no dipole correction. The structure is r²SCAN's, and in PBEsol and RPBE it's scaled evenly to that method's own bulk volume, without being relaxed again. The self-consistent run, which gives the work function, has a Gaussian smearing of 0.06 eV, and k-points that span 96 Å or more. In its fixed potential we took the bands and their slopes at 171 k-points in r²SCAN. Our own script then continued each level linearly across its cell of that mesh, found the chemical potential at 300 K, and averaged the number of open channels over the electrons' energies. The bulk's values are calculated likewise, along the same direction. The nominal thickness is that of a layer that holds the conductor's atoms at the bulk's mean volume for an atom. The excess energy is at 0 K, over as much of the bulk crystal as its atoms make. 1 fΩ m² is 10⁻¹⁵ Ω m², and one quantum is 77.5 µS.", "structure_found_by": "It's a flat cut through the crystal. It keeps r²SCAN's bulk lattice along its plane, in the shortest repeat. PBEsol relaxed all its atoms, both as cut and from a shaken start with no symmetry. The shaken one ended no lower, to within 7 meV, so r²SCAN then relaxed the other. Longer repeats and other packings weren't searched, so it needn't be the lowest form, and a real film might reconstruct or break up. r²SCAN's relaxation has 0.1 eV of smearing, and k-points that span 40 Å or more. With those it also tried a start with parallel moments and one with mixed signs. No moment of 0.1 μB stayed that lowers the cell by 3 meV, so the final runs start with no spin.", "tests": "Our sums gave free electrons' exact conductance within 1% in one, two and three dimensions, but they can miscount at a node or a small gap, usually upwards, unless the mesh there is very fine. Several metals' bulk conductances are within about 1% of those that a second code, our DFT code, gave by another method, and CoSi's and CuAl2's within 3%. A finer mesh moved most tested bulks' by at most about 1%. In seven films, of Cu, Ru, Mo, NiAl, MoP, CoSi and NbAs, a cutoff of 600 eV, 5 Å more vacuum, denser k-points or a finer mesh for the bands moved r²SCAN's conductance by at most 1.1%, its excess energy by 0.4% and its work function by 0.03 eV (0.7%). ", "lab_check": "The conductance hasn't been checked against measurements. The work functions missed our check, on 24 clean faces of ten elements, in films of 1.5 nm or more, against Derry, Kern and Worth's recommended values (as arXiv:1902.07811 quotes them). On average r²SCAN's were 0.28 eV (5.9%) off, PBEsol's 0.20 eV (4.2%) and RPBE's 0.41 eV (8.7%), mostly too low, where our mark was 5%. Their changes between faces were 38 to 43% off, against a mark of 35%, though about 89% had the right sign.", "results": {"r²SCAN": {"ballistic_conductance_along": {"[011]": {"in_quanta_of_2e2_over_h_per_nm_of_width": 59.6, "per_area_of_the_cross_section_per_fOhm_m2": 1.17, "the_bulk's_per_fOhm_m2": 1.17, "over_the_bulk's": 0.999, "quanta_with_the_chemical_potential_shifted_by_eV": {"-0.2": 57.1, "-0.1": 58.5, "+0.1": 59.9, "+0.2": 60.5}, "conductivity_over_the_bulk's_if_all_states_had_one_lifetime": 0.961}, "[001]": {"in_quanta_of_2e2_over_h_per_nm_of_width": 55.3, "per_area_of_the_cross_section_per_fOhm_m2": 1.09, "the_bulk's_per_fOhm_m2": 1.11, "over_the_bulk's": 0.984, "quanta_with_the_chemical_potential_shifted_by_eV": {"-0.2": 52.9, "-0.1": 54.3, "+0.1": 55.7, "+0.2": 56.1}, "conductivity_over_the_bulk's_if_all_states_had_one_lifetime": 0.961}}, "density_of_states_at_the_chemical_potential_per_eV_and_atom_of_the_conductor": 0.293, "the_bulk's_density_of_states": 0.282, "work_function_eV": 4.53, "excess_energy_eV_per_atom": 0.062, "excess_energy_per_nominal_surface_J_m2": 1.7}, "PBEsol": {"lengths_scaled_by": 0.9966, "ballistic_conductance_along": {"[011]": {"in_quanta_of_2e2_over_h_per_nm_of_width": 59.7, "per_area_of_the_cross_section_per_fOhm_m2": 1.18, "the_bulk's_per_fOhm_m2": 1.18, "over_the_bulk's": 0.997, "quanta_with_the_chemical_potential_shifted_by_eV": {"-0.2": 57.2, "-0.1": 58.5, "+0.1": 60.1, "+0.2": 60.7}, "conductivity_over_the_bulk's_if_all_states_had_one_lifetime": 0.958}, "[001]": {"in_quanta_of_2e2_over_h_per_nm_of_width": 55.5, "per_area_of_the_cross_section_per_fOhm_m2": 1.1, "the_bulk's_per_fOhm_m2": 1.12, "over_the_bulk's": 0.981, "quanta_with_the_chemical_potential_shifted_by_eV": {"-0.2": 53.1, "-0.1": 54.4, "+0.1": 56.0, "+0.2": 56.5}, "conductivity_over_the_bulk's_if_all_states_had_one_lifetime": 0.958}}, "density_of_states_at_the_chemical_potential_per_eV_and_atom_of_the_conductor": 0.306, "the_bulk's_density_of_states": 0.295, "work_function_eV": 4.64, "excess_energy_eV_per_atom": 0.064, "excess_energy_per_nominal_surface_J_m2": 1.77}, "RPBE": {"lengths_scaled_by": 1.0272, "ballistic_conductance_along": {"[011]": {"in_quanta_of_2e2_over_h_per_nm_of_width": 57.8, "per_area_of_the_cross_section_per_fOhm_m2": 1.11, "the_bulk's_per_fOhm_m2": 1.12, "over_the_bulk's": 0.991, "quanta_with_the_chemical_potential_shifted_by_eV": {"-0.2": 55.8, "-0.1": 56.3, "+0.1": 58.7, "+0.2": 58.7}, "conductivity_over_the_bulk's_if_all_states_had_one_lifetime": 0.952}, "[001]": {"in_quanta_of_2e2_over_h_per_nm_of_width": 53.7, "per_area_of_the_cross_section_per_fOhm_m2": 1.03, "the_bulk's_per_fOhm_m2": 1.05, "over_the_bulk's": 0.981, "quanta_with_the_chemical_potential_shifted_by_eV": {"-0.2": 51.5, "-0.1": 52.2, "+0.1": 54.5, "+0.2": 54.4}, "conductivity_over_the_bulk's_if_all_states_had_one_lifetime": 0.952}}, "density_of_states_at_the_chemical_potential_per_eV_and_atom_of_the_conductor": 0.318, "the_bulk's_density_of_states": 0.309, "work_function_eV": 4.31, "excess_energy_eV_per_atom": 0.046, "excess_energy_per_nominal_surface_J_m2": 1.21}}, "agreement_on_the_conductance_per_area": {"[011]": {"range_across_methods_as_percent_of_their_mean": 6, "it_is": "within 3% of the bulk's in at least one method"}, "[001]": {"range_across_methods_as_percent_of_their_mean": 6, "it_is": "within 3% of the bulk's in at least one method"}}, "inside_the_film": {"about": "In r²SCAN. The shares of the conductance along [011] weigh each state by its projections on the atoms' spheres, which favour d orbitals.", "layers": 22, "spacings_of_the_top_layers_in_the_bulk_and_here_A": [[1.788, 1.737], [1.788, 1.805], [1.788, 1.801]], "percent_of_the_conductance_by_layer_from_the_top": [["Cu", 4.2], ["Cu", 4.4], ["Cu", 4.6], ["Cu", 4.7], ["Cu", 4.6], ["Cu", 4.6], ["Cu", 4.6], ["Cu", 4.6], ["Cu", 4.6], ["Cu", 4.6], ["Cu", 4.6], ["Cu", 4.6], ["Cu", 4.6], ["Cu", 4.6], ["Cu", 4.6], ["Cu", 4.6], ["Cu", 4.6], ["Cu", 4.6], ["Cu", 4.7], ["Cu", 4.6], ["Cu", 4.4], ["Cu", 4.2]], "surface_states": {"about": "States with over three quarters of their weight within 5 Å of the outermost atoms. We haven't tested which of them are topological.", "percent_of_the_conductance": 2, "percent_of_the_atoms_that_lie_there": 27}}, "structure_in_r²SCAN": {"repeat_A": [[2.5284, 0.0, 0.0], [0.0, 2.5284, 0.0]], "currents'_directions": {"[011]": [1.0, 0.0, 0.0], "[001]": [0.707, 0.707, 0.0]}, "atoms_A": [["Cu", 1.264, 1.264, 7.466], ["Cu", 0.0, 0.0, 9.202], ["Cu", 1.264, 1.264, 11.007], ["Cu", 0.0, 0.0, 12.808], ["Cu", 1.264, 1.264, 14.608], ["Cu", 0.0, 0.0, 16.406], ["Cu", 1.264, 1.264, 18.197], ["Cu", 0.0, 0.0, 19.984], ["Cu", 1.264, 1.264, 21.774], ["Cu", 0.0, 0.0, 23.568], ["Cu", 1.264, 1.264, 25.357], ["Cu", 0.0, 0.0, 27.143], ["Cu", 1.264, 1.264, 28.932], ["Cu", 0.0, 0.0, 30.726], ["Cu", 1.264, 1.264, 32.516], ["Cu", 0.0, 0.0, 34.303], ["Cu", 1.264, 1.264, 36.094], ["Cu", 0.0, 0.0, 37.892], ["Cu", 1.264, 1.264, 39.692], ["Cu", 0.0, 0.0, 41.493], ["Cu", 1.264, 1.264, 43.298], ["Cu", 0.0, 0.0, 45.034]]}, "run_times": ["r²SCAN relaxation of a bulk crystal, in VASP (1 atoms): 18 s on 16 vCPUs (AMD EPYC).", "r²SCAN bands of a bulk crystal, in VASP (1 atoms): 175 s on 16 vCPUs (AMD EPYC).", "PBEsol relaxation of a bulk crystal, in VASP, 2 runs (1 atoms): 5 to 10 s each on 16 vCPUs (AMD EPYC).", "PBEsol bands of a bulk crystal, in VASP (1 atoms): 83 s on 16 vCPUs (AMD EPYC).", "RPBE relaxation of a bulk crystal, in VASP, 2 runs (1 atoms): 6 to 14 s each on 16 vCPUs (AMD EPYC).", "RPBE bands of a bulk crystal, in VASP (1 atoms): 78 s on 16 vCPUs (AMD EPYC).", "PBEsol relaxation of a film, in VASP, 2 runs (22 atoms): 340 to 2,527 s each on 16 vCPUs (Intel Xeon).", "r²SCAN relaxation of a film, in VASP (22 atoms): 4,141 s on 16 vCPUs (Intel Xeon).", "r²SCAN single point of a film, in VASP, 2 runs (22 atoms): 1,597 to 2,159 s each on 16 vCPUs (AMD EPYC).", "r²SCAN bands of a film, in VASP (22 atoms): 7,284 s on 16 vCPUs (AMD EPYC).", "r²SCAN single point of a bulk crystal, in VASP (1 atoms): 98 s on 16 vCPUs (AMD EPYC).", "PBEsol bands of a film, in VASP (22 atoms): 3,361 s on 16 vCPUs (AMD EPYC).", "PBEsol single point of a bulk crystal, in VASP (1 atoms): 50 s on 16 vCPUs (AMD EPYC).", "RPBE bands of a film, in VASP (22 atoms): 2,775 s on 16 vCPUs (AMD EPYC).", "RPBE single point of a bulk crystal, in VASP (1 atoms): 128 s on 16 vCPUs (AMD EPYC)."]}